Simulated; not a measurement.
{"formula": "PrPtGa", "space_group": "Pnma", "property": "Bader charges", "method": {"name": "r²SCAN, with Bader's analysis of the density", "program": "our DFT code", "known_error": "In our tests on ten compounds of lanthanides with 4f in the core, our DFT code's charge on the lanthanide was 0.03 to 0.08 e higher than VASP's, and no other element's differed by more."}, "notes": ["A Bader charge is not an oxidation state: in a salt it's usually smaller, and in an alloy it also counts how the atoms share the space.", "Our own script averages the atoms' charges, and gives any maximum of the density on a bond between two like atoms of a non-metal or metalloid to those atoms.", "Electrons between the atoms, as in an electride, count as an atom's unless the density has a maximum there.", "The values leave out spin–orbit coupling.", "The remaining notes are on the crystal's structure and ground state.", "Pr is calculated as trivalent, with its 4f electrons held in the core, so their moment and levels are left out. Its PAW file is pslibrary's, regenerated with an added f projector that was set by agreement with VASP.", "The ground state's values with spin–orbit coupling are our DFT code's without it, plus the changes that VASP finds in r²SCAN, since our DFT code can't add it with our PAW files that hold 4f electrons in the core."], "caution": "The crystal's structure or ground state is in some doubt; see the notes after the results.", "structure": {"cell": {"a": 7.248, "b": 4.511, "c": 7.744}, "sites": [["Pr", "4c", 0.018, 0.25, 0.1973], ["Pt", "4c", 0.2881, 0.25, 0.9042], ["Ga", "4c", 0.1696, 0.25, 0.5771]], "relaxed_in": "r²SCAN", "starting_structure": "a calculated one from the Materials Project"}, "values": {"mean_charges_e": {"Pr": 1.55, "Pt": -1.62, "Ga": 0.08}, "mean_basin_volumes_Å3": {"Pr": 19.9, "Pt": 26.6, "Ga": 16.7}}, "ground_state": {"method": "r²SCAN", "program": "our DFT code", "energy_above_hull_meV_per_atom": 0, "magnetic_order_without_4f_moments": "none"}, "notes_on_the_results": {"notes": ["The remaining notes are on the crystal's structure and ground state.", "Learned potentials relaxed some other structures of this formula and put them higher, and DFT didn't calculate them, so one may still be lower."]}, "run_times": {"this_property": ["Our DFT code, r²SCAN single point with Bader charges (12 atoms, 350 k-points): 19 s on 16 vCPUs (AMD EPYC)."]}}